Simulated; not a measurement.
{"formula": "K3Mn2Br2Cl5", "space_group": "I4/mmm", "property": "orbital make-up of the electronic states", "method": {"name": "r²SCAN+U+rVV10 (U = 1.7 eV on Mn), with Löwdin's projections of the states", "program": "our DFT code", "known_error": "In our tests on eleven compounds of Cr to Ni, VASP's U, which acts on other orbitals than our DFT code's, gave the d states 1 to 9 points more of the valence edge, in one made the lowest empty state another band's, and moved the d states' centre up by up to 0.4 eV and the anion's p down by up to 0.6 in the five where those were compared, while another choice of orbitals often changes a share by 10 to 60% of itself."}, "notes": ["Our DFT code projects the states on free atoms' orbitals, made orthogonal by Löwdin's method, and our own script averages over energy, so counts and shares are approximate.", "A shell's centre is the mean energy of the middle 80% of its filled states, over all its element's atoms, and its marks are the means around their 10% and 90% points. Its count includes its share of the bonds, so a formally empty shell has one too.", "Energies are from the valence-band top, and states are counted down to −12 eV, or −17 for K 3p, Br 4p and Cl 3p. A shell may have gaps between its marks, so its centre is a mean and needn't be a level. Weight in a distant band can pull a mark far out, and the centre too.", "The U lowers the filled states of the shell that it acts on and raises the empty ones, so these figures depend on its size.", "The shares of the highest filled and the lowest empty state are means over any states that are degenerate with them. Those within 0.3 eV can differ, since a flatter band nearby can outweigh that state.", "The rest of the states lies in shells that aren't named, such as most elements' outer s, or in no orbital, as between the atoms. Most metals' empty p shells aren't projected on, so their neighbours' counts and shares take in part of that weight.", "These states are calculated without spin–orbit coupling, which would split Br 4p.", "The remaining notes are on the crystal's structure and ground state.", "In our tests on five chlorides and bromides, the gap in r²SCAN with a U was up to 1.5 eV too narrow.", "r²SCAN+U+rVV10 can choose the wrong magnetic order, or give one to a crystal that really has none."], "structure": {"cell": {"a": 5, "c": 26.143}, "sites": [["K", "2a", 0, 0, 0], ["K", "4e", 0, 0, 0.1773], ["Mn", "4e", 0, 0, 0.4025], ["Br", "4e", 0, 0, 0.3015], ["Cl", "2b", 0, 0, 0.5], ["Cl", "8g", 0, 0.5, 0.0934]], "relaxed_in": "r²SCAN+U+rVV10 (U = 1.7 eV on Mn)", "starting_structure": "a calculated one from the Alexandria database"}, "values": {"filled_shells": {"K 3p": {"electrons_per_atom": 6.0, "centre_eV": -12.22, "lower_mark_eV": -12.3, "upper_mark_eV": -12.1}, "Mn 3d": {"electrons_per_atom": 5.2, "centre_eV": -2.67, "lower_mark_eV": -4.0, "upper_mark_eV": -0.6}, "Br 4p": {"electrons_per_atom": 5.7, "centre_eV": -1.11, "lower_mark_eV": -2.5, "upper_mark_eV": -0.5}, "Cl 3p": {"electrons_per_atom": 5.7, "centre_eV": -2.25, "lower_mark_eV": -4.1, "upper_mark_eV": -0.9}}, "shares_within_0.3_eV_of_the_valence_band_top_percent": {"Br 4p": 36, "Mn 3d": 31, "Cl 3p": 30, "the rest": 3}, "shares_within_0.3_eV_of_the_conduction_band_bottom_percent": {"Mn 3d": 86, "Cl 3p": 2, "Br 4p": 1, "the rest": 11}, "shares_of_the_highest_filled_state_percent": {"Br 4p": 38, "Cl 3p": 30, "Mn 3d": 29, "the rest": 2}, "shares_of_the_lowest_empty_state_percent": {"Mn 3d": 66, "Br 4p": 2, "Cl 3p": 1, "the rest": 31}}, "ground_state": {"method": "r²SCAN+U+rVV10", "program": "our DFT code", "energy_above_hull_meV_per_atom": 8, "magnetic_order": "antiferromagnetic"}, "notes_on_the_results": {"notes": ["The highest energy at which K 3p holds most of the states is −12.06 eV, and the next band begins 6.85 eV above that."]}, "run_times": {"this_property": ["Our DFT code, r²SCAN+U+rVV10 single point with density of states (24 atoms, 4×4×4 k-mesh, 8×8×8 k-mesh for the density of states, spin-polarised): 1.8 min on 16 vCPUs (Intel Xeon)."]}}